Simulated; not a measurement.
{"formula": "In9Ga2Bi", "space_group": "P4/mmm", "property": "plasma frequency and Fermi velocity", "method": {"name": "r²SCAN", "program": "The DFT code and BoltzTraP2 26.3.1", "known_error": "In our tests on 28 metals, its plasma frequencies missed the measured ones by 13% in the median and were mostly too high, most of all in the magnets Fe and FeSn, at 1.7 and 2.6 times the measured."}, "notes": ["BoltzTraP2 interpolated the bands from 16218 irreducible k-points. The sums over the Fermi surface are at 300 K, without spin–orbit coupling. The plasma frequency is Drude's, unscreened. All electrons are taken to have one mean free path λ, which isn't calculated. Correlations that make electrons heavier are left out."], "caution": "The crystal's structure or ground state is in some doubt; see the notes after the results.", "structure": {"cell": {"a": 4.783, "c": 13.443}, "sites": [["In", "1a", 0, 0, 0], ["In", "2e", 0, 0.5, 0.5], ["In", "2g", 0, 0, 0.3374], ["In", "4i", 0, 0.5, 0.1794], ["Ga", "2h", 0.5, 0.5, 0.3448], ["Bi", "1c", 0.5, 0.5, 0]], "relaxed_in": "r²SCAN", "starting_structure": "a calculated one from the Alexandria database"}, "values": {"plasma_frequency_eV": 7.6, "rms_fermi_velocity_1e5_m_per_s": 10.8, "resistivity_times_mean_free_path_1e-16_ohm_m2": 10.1, "lowest_plasma_frequency_eV": 7.43, "highest_plasma_frequency_eV": 7.68, "resistivity_times_mean_free_path_along_best_axis_1e-16_ohm_m2": 9.68, "resistivity_times_mean_free_path_along_worst_axis_1e-16_ohm_m2": 11.0}, "ground_state": {"method": "r²SCAN", "program": "dft", "energy_above_hull_meV_per_atom": 87, "magnetic_order": "none"}, "notes_on_the_results": {"notes": ["The plasma frequency is 7.68 eV in the ab plane and 7.43 along c, with a root mean square of 7.60. On their own k-mesh, these sums have 0.48 states per eV and atom at the Fermi level.", "The resistivity times λ is 9.68 × 10⁻¹⁶ Ω m² in the ab plane and 11.0 along c, with a harmonic mean of 10.1.", "The remaining notes are on the crystal's structure and ground state.", "The crystal's relaxation moved far from the starting structure."]}, "run_times": {"this_property": ["r²SCAN single point with band energies (12 atoms, 128 k-points, bands at 40 k-points): 23 s on 4 vCPUs (AMD EPYC).", "r²SCAN single point with band energies, 27 runs (12 atoms, 128 k-points): from 12 s (bands at 84 k-points) to 94 s (bands at 1,802 k-points) on 16 vCPUs (AMD EPYC), summing to 23 min.", "BoltzTraP2, band interpolation and Boltzmann transport, 6 runs (12 atoms, 9 bands): from 9 s (40 irreducible k-points) to 83 s (2,940 irreducible k-points) on 4 vCPUs (AMD EPYC), summing to 2.9 min.", "BoltzTraP2, band interpolation and Boltzmann transport, 2 runs (12 atoms, 9 bands): 6.4 min (7,800 irreducible k-points) and 25 min (16,218 irreducible k-points) on 32 vCPUs.", "Together these used 23 vCPU-hours."]}}